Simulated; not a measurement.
{"formula": "ScGa", "space_group": "Cmmm", "property": "magnetic moments under pressure", "method": {"name": "r²SCAN, from cells of slightly less and more volume with the shape and atoms relaxed, at 0 K", "program": "dft", "known_error": "In our tests of r²SCAN on three strongly magnetic metals, the net moment's fall with pressure was within 12% of the measured one in two of them, but three times too small in YFe₂, and in 29 crystals whose d ln m/d ln V was 1 or more, another meta-GGA found no magnetic order in half, and typically differed by a factor of two in the rest."}, "caution": "The crystal's structure or ground state is in some doubt; see the notes after the results.", "structure": {"cell": {"a": 6.327, "b": 7.729, "c": 3.044}, "sites": [["Sc", "4i", 0, 0.2246, 0], ["Ga", "4h", 0.2892, 0, 0.5]], "relaxed_in": "r²SCAN", "starting_structure": "a calculated one from the Alexandria database"}, "values": {"log_moment_slope_with_log_volume": 0.56, "hydrostatic_bulk_modulus_GPa": 83.7}, "ground_state": {"method": "r²SCAN", "program": "dft", "energy_above_hull_meV_per_atom": 36, "magnetic_order": "antiferromagnetic"}, "notes_on_the_results": {"notes": ["With 2% less and more volume (steps of 0.02 in ln V), and the shape and atoms relaxed, in the same magnetic order, the pressure changes by +1.74 and −1.60 GPa, which is a bulk modulus of 83.7 GPa. Each 1% of volume changes a by 0.33%, b by 0.27% and c by 0.40%.", "The integral of the spin density's size, which is 0.18 μB per atom, changes by −1.09% when squeezed and by +1.15% when stretched, so d ln m/d ln V is 0.56.", "The remaining notes are on the crystal's structure and ground state.", "The crystal lies 36 meV per atom above another structure of this formula, a measured one (COD 2310243) in space group Cmcm.", "DFT often gives a metal weak moments that the real one lacks, so this one's may not be real."]}, "run_times": {"this_property": ["r²SCAN relaxation in a fixed cell, 8 runs (8 atoms, 600 k-points, spin-polarised): from 15 s to 39 s (both of those: 2 steps) on 16 vCPUs (Intel Xeon), summing to 3.3 min."]}}